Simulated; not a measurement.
{"step": "AlF* + H* → Al* + HF*", "face": "IrAl(110)", "about": "Part of a network of reactions for the thermal atomic layer deposition of IrAl on itself. The slab was cut from the crystal at rev-vdW-DF2's lattice (a = 3.006 Å), and is 6.5 Å thick, with its lowest 50% of atoms held and Al and Ir outermost. In rev-vdW-DF2 it had the lowest surface energy, by only 1 to 3%, of 8 endings of 5 low-index faces that aren't polar, each in its smallest cell, at chemical potentials midway between those of the film's equilibria with its two neighbouring solids. In rev-vdW-DF2's tests of this slab with Cl, CO and an adatom, a finer k-mesh than the energies' moved an energy of adsorption by up to 0.04 eV (2.2%), a wider cell (where the site was the same) by 0.02 eV (1.0%), and more held layers by 0.08 eV (4.1%), where the percentages are of those energies' mean size.", "method": "Plane-wave PAW DFT in our DFT code. rev-vdW-DF2 made the structures and vibrations, from starts that learned potentials proposed, and r²SCAN+rVV10, optB88-vdW and RPBE are single points on those structures. optB88-vdW is close kin to rev-vdW-DF2, so their agreement shows little, and RPBE has no dispersion, so it binds large fragments too weakly. A star marks what is adsorbed. Each fragment is alone in its cell on a clean face, where a film that grows is crowded and rough. Energies are electronic, with no zero-point energy unless they say so. The slab is Al32Ir32, with its lowest 32 atoms held, in a cell of 1.02 nm² by 25 Å, with a dipole correction. Its k-mesh is 2×2 shifted for structures and 3×3 for energies, which are extrapolated from a Gaussian smearing of 0.2 eV. Each energy had a search for lower electronic states. rev-vdW-DF2's also tested for a magnet, and the other methods have spin only where it found one. Wavenumbers are with the slab held still, so by the reduced mass the stretch of a bond to one of its atoms is too low, by up to about half where that atom is much the lighter. Reactants and products are each at their lowest found, and apart, from runs that aren't among those timed here. Atoms count as bonded within 1.22 times the sum of their covalent radii plus 0.1 Å, and hollows of different stacking aren't told apart.", "search": "The learned potential PET-MAD began 18 scans and 40 guesses with the bonds half made, and refined the lowest. DFT tried 1 of the lowest paths, and a lower one may exist. Moves between sites and conformers are taken to be faster than the step. One calculator jumped between all these structures, which is the likely cause of any warning on its trajectory's energy.", "known_errors": ["Against 15 barriers of small molecules on Ru, Rh, Ir and NiAl, derived from measurements (three are those of functionals that match molecular beams, one of them RPBE), the mean absolute error was 0.41 eV (46% of the mean size) in rev-vdW-DF2, 0.50 (55%) in r²SCAN+rVV10, 0.35 (39%) in optB88-vdW and 0.16 (18%) in RPBE. On average rev-vdW-DF2 put the 7 from the gas 0.56 eV (77%) too low, the 5 splittings on the surface 0.29 eV (31%) too low and the 3 recombinations 0.28 eV (22%) too high. In rev-vdW-DF2, 29 differences between them of over 0.2 eV (0.87 on average) were 58% off, and 86% had the right sign. So rev-vdW-DF2 missed our pass mark (0.2 eV and 25%, with differences under 50% off and 85% right in sign). RPBE met it. Trends between faces are barely tested. No measured case had a halogen, a precursor or a large ligand, or was on Mo or a silicide.", "In all 26 whole reactions that were checked against tabulated enthalpies (of metal halides, carbonyls and RuO₄), all four methods put the way from the gaseous precursor to the film too far uphill, by a mean 1.6 to 1.9 eV a molecule (47% to 57% of the mean size). Their spread doesn't show this error, and how it's shared among the steps is unknown.", "A random 162 steps were searched again on PET-MAD alone, about three times as hard and from another seed. In rev-vdW-DF2 its top was over 0.1 eV lower (about 14% of a typical barrier) in 24, and that much higher in 11. Only 10 of the lower ones were converged saddles that lead to the products, and those were at most 0.5 eV lower.", "As a test of the program alone, VASP made r²SCAN+rVV10 single points on the same structures for 1099 steps of smaller fragments without spin. Its barriers differed from our DFT code's by a mean 0.004 eV (0.6% of their mean size), and by at most 0.03."], "outcome": "In DFT a rough band between a minimum of the reactants and one of the products showed no saddle above both, so the top is the highest minimum on it.", "top_above_the_reactants_eV": {"rev-vdW-DF2": 2.52, "r²SCAN+rVV10": 2.79, "optB88-vdW": 2.56, "RPBE": 2.5, "range": "0.29 eV, 11% of their mean size (0.27 eV without RPBE)"}, "reaction_energy_eV": {"rev-vdW-DF2": 2.59, "r²SCAN+rVV10": 2.84, "optB88-vdW": 2.62, "RPBE": 2.68, "range": "0.25 eV, 9% of their mean size (0.25 eV without RPBE)", "signs": "agree"}, "rates": {"about": "By transition-state theory, at kT/h over the highest in free energy of the top and the two sides, with no tunnelling, diffusion or count of equivalent paths. Where two fragments meet, a constant is per site, and is to be multiplied by both coverages. The adsorbate's atoms vibrate harmonically on a rigid slab, with imaginary modes and those under 50 cm⁻¹ raised to that, which understates the entropy of what is loosely bound.", "°C": [200, 300, 400], "forward": {"rev-vdW-DF2_zero_point_change_to_the_top_eV": 0.05, "rev-vdW-DF2_prefactor_over_the_top_at_300_°C_per_s": "4.9e+13", "log10_rate_constant_per_s": {"rev-vdW-DF2": [-15.0, -10.1, -6.6], "r²SCAN+rVV10": [-17.8, -12.3, -8.5], "optB88-vdW": [-15.4, -10.4, -6.8], "RPBE": [-16.1, -10.9, -7.3], "range": [2.8, 2.2, 1.9], "range_without_RPBE": [2.8, 2.2, 1.9]}}, "backward": "In every method its free energy only falls, so it's at the theory's ceiling of kT/h, about 1e13 per s."}, "in_rev-vdW-DF2": {"apart": {"AlF*": "Al to 2 Al and 2 Ir", "H*": "H to 1 Ir", "Al*": "Al to 2 Al and 2 Ir", "HF*": "F to 1 Al"}, "along_the_path": {"before": {"eV_against_the_top_on_the_structures_mesh": -2.36, "parting_Al1–F2_Å": 1.66, "forming_F2–H3_Å": 2.78, "bonded": "Al to 2 Al and 2 Ir; H to 1 Ir"}, "top": {"eV_against_the_top_on_the_structures_mesh": 0.0, "parting_Al1–F2_Å": 3.14, "forming_F2–H3_Å": 0.95, "bonded": "Al to 2 Al and 2 Ir"}, "after": {"eV_against_the_top_on_the_structures_mesh": 0.0, "parting_Al1–F2_Å": 3.14, "forming_F2–H3_Å": 0.95, "bonded": "Al to 2 Al and 2 Ir"}}, "at_the_top": {"bonds_to_the_slab_Å": {"Al1–Ir(s)": [2.41, 2.42], "Al1–Al(s)": [2.86, 2.87]}, "own_bonds_Å": {"F2–H3": 0.95}, "bader_charge_e": 1.14, "bader_charges_e": {"Al1": 1.24, "F2": -0.75, "H3": 0.65}, "work_function_eV": {"clean": 5.22, "with_it": 5.2}, "d_band_centre_of_the_bonded_atoms_when_clean_eV": -1.69, "largest_move_of_a_slab_atom_Å": 0.14, "wavenumbers_cm-1": "13i 40 96 149 223 312 362 479 3453", "structure_Å": "Al1 0.00 0.00 1.72; F2 -1.61 -2.28 3.15; H3 -1.75 -2.48 2.22; Al(s) 1.81 -1.27 -0.11; Al(s) -1.80 1.28 -0.11; Ir(s) 0.89 1.25 -0.15; Ir(s) -0.87 -1.24 -0.16"}}, "notes": ["In rev-vdW-DF2, r²SCAN+rVV10, optB88-vdW, RPBE the top lies below the reactants or the products, so the barrier is only the rise to the higher of those."], "run_times": ["a search for a fragment's poses with the learned potential PET-MAD (66 atoms): 105 s on 16 vCPUs (Intel Xeon).", "a search for a step's saddles with the learned potential PET-MAD (67 atoms): 823 s on 16 vCPUs (AMD EPYC).", "rev-vdW-DF2 search for a saddle and its ends in our DFT code, with the learned potential PET-MAD choosing the steps (67 atoms): 609 s on 16 vCPUs (AMD EPYC).", "rev-vdW-DF2 relaxation of a slab in our DFT code (64 atoms): 18 s on 16 vCPUs (AMD EPYC).", "rev-vdW-DF2 single point on a slab in our DFT code, with a search for lower electronic states, 3 runs (64 to 67 atoms): 13 to 160 s each on 16 vCPUs (AMD EPYC).", "r²SCAN+rVV10 single point on a slab in our DFT code, with a search for lower electronic states, 2 runs (64 to 67 atoms): 79 to 324 s each on 16 vCPUs (AMD EPYC, Intel Xeon).", "optB88-vdW single point on a slab in our DFT code, with a search for lower electronic states, 2 runs (64 to 67 atoms): 30 to 109 s each on 16 vCPUs (AMD EPYC, Intel Xeon).", "RPBE single point on a slab in our DFT code, with a search for lower electronic states, 2 runs (64 to 67 atoms): 19 to 23 s each on 16 vCPUs (AMD EPYC).", "rev-vdW-DF2 force constants of an adsorbate by finite differences in our DFT code (67 atoms): 374 s on 16 vCPUs (Intel Xeon)."]}